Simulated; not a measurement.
{"material": "amorphous La₆₄Si₁₈Zr₁₈ oxide", "family": "amorphous high-κ oxides", "design": {"base": "La", "second": "Si", "second_percent": 18, "third": "Zr", "third_percent": 18, "fourth": null, "fourth_percent": 0, "nitrogen": 0}, "nominal_atomic_percent": {"La": 23.88, "O": 62.69, "Si": 6.72, "Zr": 6.72}, "method": "One cell of this glass, which learned potentials quenched from the melt and DFT then relaxed. One cell's values scatter about the glass's. Springs kept the hot anions from pairing. So fast a quench leaves more disorder than a real glass has, and the composition may really crystallise or unmix. VASP then calculated the cells in r²SCAN+rVV10 at one k-point, without spin. A cell counts as relaxed if no force is over 0.15 eV/Å. A learned potential proposes how the ions follow a strain or a field, and directions in which it slides are pinned. That can leave one cell's modulus a fifth too high. The moduli are Voigt's averages, an upper bound. Neighbours are counted within 1.32 times the cation's usual distance to its three nearest anions, and their means are over the cations. The mean bond length averages each kind of bond's median. The formation energy is from the elements' crystals and molecules, whose runs had their own cutoff and k-meshes, with no correction. The electrons' responses are plain r²SCAN's. The spectrum is of independent electrons on a finer mesh, with the empty bands raised by HSE06's shift. Tauc's line is fitted where α is 30,000 to 200,000 per cm, and no gap is given where it ends well below the cells' lowest transitions. The index is at 633 nm, from ε∞ in a finite field, with that spectrum's dispersion.", "check_against_measurements": {"summary": "Against measurements on dense films and bulk glasses of oxides and oxynitrides, this method's mean error, and its root-mean-square error in a change, were: density 1% low and 5% (45 cases); Young's modulus 18% low and 21% (29 cases); index 1% high and 3% (34 cases); dielectric constant κ 3% low and 37% (76 cases); Tauc gap 13% low and 23% (31 cases, and 1 with no value). Over amorphous materials of all sorts, they were 1% high and 2% for 50 bond lengths, and 1% high and 13% for 53 coordination numbers. No formation energy or thermal conductivity was compared.", "properties": {"density": {"bar": "met", "least_change_taken_as_resolved": "12%"}, "Young's modulus": {"bar": "missed, with an error in a change of 21% (23% among films), against a bar of 11% and 64% for predicting no change", "least_change_taken_as_resolved": "26%"}, "refractive index": {"bar": "missed, with an error in a change of 4.1% among films, against a bar of 3.5% and 19% for predicting no change", "least_change_taken_as_resolved": "7%"}, "dielectric constant κ": {"bar": "missed, with an error in a change of 37% (45% among films), against a bar of 15% and 90% for predicting no change", "least_change_taken_as_resolved": "57%"}, "Tauc gap": {"bar": "missed, with an error in a change of 23%, against a bar of 9% and 39% for predicting no change", "least_change_taken_as_resolved": "26%"}, "mean bond length": {"bar": "missed, with an error in a change of 2.7% among films, against a bar of 2% and 22% for predicting no change", "least_change_taken_as_resolved": "4%"}, "mean coordination number": {"bar": "missed, with an error in a change of 13% (15% among films), against a bar of 10% and 69% for predicting no change", "least_change_taken_as_resolved": "17%"}}}, "known_limit": "In the comparison with measurements, five of nine films with much La or Zr had a calculated κ of 1.6 to 1.8 times the measured one, though two of LaLuO₃ had a third too little. So a rise in κ that comes from adding either may not be real.", "atoms_in_the_cell": {"La": 24, "O": 64, "Si": 7, "Zr": 7}, "density_g_per_cm3": 5.457, "youngs_modulus_gpa": 78.854, "mean_coordination": 6.289, "mean_bond_length_angstrom": 2.323, "formation_energy_ev_per_atom": -3.608, "bulk_modulus_gpa": 86.4, "shear_modulus_gpa": 29.251, "failures": [], "structure_from_the_learned_potential": {"cubic_cell_side_angstrom": 11.679, "positions_angstrom": {"La": [[10.989, 6.966, 2.902], [6.745, 1.29, 7.167], [6.982, 4.575, 9.433], [2.946, 4.775, 2.427], [8.391, 7.93, 0.47], [4.415, 10.525, 6.434], [5.318, 10.15, 0.017], [1.563, 2.247, 8.13], [8.042, 10.028, 4.665], [6.656, 1.395, 3.069], [8.274, 0.577, 11.475], [6.471, 7.478, 6.465], [0.79, 10.286, 8.441], [3.21, 1.702, 4.251], [8.866, 4.483, 5.287], [8.422, 4.199, 1.117], [0.645, 5.735, 8.377], [10.172, 0.844, 5.843], [9.881, 2.637, 8.906], [3.89, 4.892, 6.522], [11.18, 1.851, 2.292], [1.674, 7.668, 0.146], [4.721, 7.905, 3.238], [8.308, 10.099, 8.677]], "O": [[2.337, 2.977, 6.049], [7.758, 5.504, 7.277], [4.123, 2.169, 2.11], [0.232, 3.546, 9.732], [4.083, 7.042, 5.546], [9.378, 9.228, 2.569], [6.488, 0.049, 1.202], [7.998, 0.689, 4.855], [4.179, 7.519, 10.359], [8.162, 2.951, 10.703], [5.432, 0.197, 9.395], [5.865, 9.227, 4.716], [10.352, 10.469, 9.961], [10.664, 3.874, 1.041], [8.408, 0.732, 8.904], [5.255, 6.188, 8.256], [2.522, 8.368, 3.898], [6.001, 8.05, 1.008], [10.655, 2.62, 4.535], [3.568, 2.194, 10.081], [2.783, 7.05, 8.035], [11.515, 0.758, 7.847], [2.859, 4.293, 8.715], [7.222, 3.714, 3.399], [9.9, 10.14, 6.546], [0.378, 9.412, 2.362], [10.735, 8.398, 0.075], [8.612, 7.892, 5.382], [2.288, 9.527, 6.742], [8.709, 7.725, 8.268], [2.901, 0.16, 8.517], [0.967, 5.988, 10.597], [0.119, 8.104, 7.882], [0.958, 5.887, 1.606], [1.42, 3.26, 3.434], [3.539, 6.768, 1.273], [1.883, 0.52, 2.269], [4.649, 4.062, 4.279], [5.128, 1.032, 5.488], [5.23, 3.251, 8.361], [0.785, 2.009, 0.302], [7.555, 9.93, 10.941], [6.552, 5.868, 4.657], [0.114, 7.998, 5.03], [9.027, 6.292, 1.91], [5.539, 5.381, 2.177], [4.936, 8.728, 8.066], [4.83, 4.56, 10.641], [1.636, 5.655, 5.935], [10.637, 11.39, 3.518], [2.563, 3.763, 0.488], [9.415, 5.22, 9.276], [10.575, 10.941, 0.853], [2.956, 11.104, 4.59], [10.247, 6.076, 6.93], [3.752, 9.728, 1.875], [11.513, 3.552, 7.041], [7.143, 5.943, 11.332], [3.472, 0.045, 11.206], [8.661, 1.813, 1.767], [6.921, 10.599, 6.877], [8.656, 2.711, 6.873], [1.004, 9.88, 10.896], [10.829, 5.251, 4.382]], "Si": [[11.1, 9.908, 11.269], [3.919, 0.571, 9.717], [4.227, 7.406, 8.7], [4.112, 3.658, 9.503], [5.983, 4.763, 3.632], [9.063, 6.164, 8.026], [10.638, 10.232, 2.389]], "Zr": [[0.628, 4.189, 11.623], [2.091, 7.781, 5.834], [10.396, 8.166, 6.387], [0.53, 3.976, 5.18], [2.227, 10.251, 2.98], [2.722, 1.634, 0.731], [5.181, 6.379, 0.163]]}}, "structure_relaxed_by_dft": {"cubic_cell_side_angstrom": 11.648, "positions_angstrom": {"La": [[10.929, 6.926, 2.877], [6.746, 1.297, 7.12], [6.941, 4.581, 9.366], [2.941, 4.701, 2.389], [8.356, 7.915, 0.465], [4.429, 10.48, 6.334], [5.26, 10.07, 0.041], [1.6, 2.208, 8.102], [8.057, 9.977, 4.632], [6.658, 1.355, 3.128], [8.073, 0.621, 11.413], [6.446, 7.503, 6.47], [0.914, 10.21, 8.443], [3.2, 1.704, 4.215], [8.796, 4.549, 5.286], [8.343, 4.193, 1.121], [0.679, 5.707, 8.369], [10.194, 0.843, 5.872], [9.843, 2.696, 8.881], [3.869, 4.909, 6.497], [11.104, 1.835, 2.267], [1.682, 7.658, 0.206], [4.68, 7.861, 3.248], [8.294, 10.078, 8.656]], "O": [[2.329, 2.956, 6.031], [7.737, 5.584, 7.293], [4.063, 2.213, 2.074], [0.246, 3.535, 9.686], [4.054, 7.075, 5.588], [9.335, 9.193, 2.548], [6.413, 0.003, 1.27], [8.027, 0.676, 4.915], [4.195, 7.55, 10.376], [8.074, 2.944, 10.639], [5.582, 0.301, 9.576], [5.869, 9.202, 4.659], [10.373, 10.365, 9.871], [10.576, 3.871, 1.02], [8.489, 0.738, 8.751], [5.24, 6.196, 8.254], [2.501, 8.371, 3.931], [5.992, 8.019, 1.059], [10.617, 2.592, 4.503], [3.567, 2.201, 10.074], [2.77, 7.077, 8.069], [0.004, 0.624, 7.765], [2.832, 4.302, 8.686], [7.192, 3.687, 3.438], [9.846, 10.098, 6.479], [0.369, 9.343, 2.327], [10.699, 8.346, 0.082], [8.604, 7.812, 5.342], [2.328, 9.542, 6.711], [8.787, 7.755, 8.271], [3.107, 0.176, 8.437], [0.928, 6.009, 10.578], [0.266, 8.059, 7.702], [0.939, 5.842, 1.605], [1.386, 3.253, 3.418], [3.534, 6.717, 1.299], [1.853, 0.51, 2.241], [4.591, 4.047, 4.269], [5.194, 1.025, 5.344], [5.189, 3.257, 8.318], [0.744, 2.01, 0.286], [7.518, 9.884, 10.917], [6.471, 5.83, 4.71], [0.086, 7.999, 4.952], [8.94, 6.266, 1.946], [5.546, 5.346, 2.177], [4.94, 8.748, 8.085], [4.805, 4.569, 10.618], [1.626, 5.631, 5.933], [10.613, 11.338, 3.499], [2.527, 3.747, 0.429], [9.394, 5.225, 9.294], [10.54, 10.896, 0.822], [2.905, 11.109, 4.575], [10.253, 6.051, 6.942], [3.669, 9.646, 1.83], [11.444, 3.433, 7.007], [7.125, 5.932, 11.284], [3.448, 0.019, 11.148], [8.597, 1.797, 1.722], [6.887, 10.521, 6.858], [8.505, 2.857, 6.915], [1.031, 9.822, 10.893], [10.781, 5.245, 4.401]], "Si": [[11.077, 9.852, 11.222], [4.017, 0.601, 9.719], [4.225, 7.424, 8.711], [4.084, 3.668, 9.482], [5.945, 4.733, 3.645], [9.073, 6.179, 8.042], [10.605, 10.188, 2.356]], "Zr": [[0.592, 4.206, 11.593], [2.028, 7.776, 5.867], [10.375, 8.141, 6.346], [0.509, 3.938, 5.164], [2.184, 10.212, 2.976], [2.68, 1.616, 0.697], [5.177, 6.356, 0.183]]}}, "run_times": ["melt and quench on the learned potential PET-MAD-S 1.6 (with VASP's single points, to correct its pressure), 6 runs (99 to 102 atoms): 3,969 to 7,747 s each on 4 vCPUs (AMD EPYC, Intel Xeon).", "r²SCAN+rVV10 relaxation in VASP, 6 runs (99 to 102 atoms): 460 to 2,014 s each on 16 vCPUs (AMD EPYC, Intel Xeon).", "r²SCAN response to a field in VASP, 4 runs (99 to 102 atoms): 2,842 to 5,243 s each on 16 vCPUs (AMD EPYC, Intel Xeon).", "r²SCAN+rVV10 force constants in VASP, 4 runs (99 to 102 atoms): 1,135 to 3,168 s each on 16 vCPUs (AMD EPYC).", "r²SCAN+rVV10 elastic constants in VASP, 6 runs (99 to 102 atoms): 1,913 to 5,215 s each on 16 vCPUs (AMD EPYC, Intel Xeon).", "HSE06 levels in VASP, 4 runs (99 to 102 atoms): 442 to 723 s each on 16 vCPUs (AMD EPYC, Intel Xeon).", "r²SCAN optical spectrum in VASP, 4 runs (99 to 102 atoms): 1,333 to 1,672 s each on 16 vCPUs (AMD EPYC, Intel Xeon)."]}